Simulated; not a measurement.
{"material": "amorphous SiO₂/largely crystalline HfO₂ with an oxide layer of 75% Rb and 25% Ge", "family": "dipole layers between amorphous silica and largely crystalline hafnia", "design": {"dopant": "Rb", "codopant": "Ge", "share": 25}, "added_cations_1e14_per_cm2": {"Ge": 1.81, "Rb": 5.44}, "method": "Learned potentials made this structure. NEP89 quenched the two films, and PET-MAD relaxed them, and then, with every mass set to 25 u, melted the middle of the stack at 5000 K, held it at 3200 K for 4.5 ps, cooled it to 1400 K in 9 ps and then to 100 K, and relaxed it. r²SCAN at 500 eV (PAW, Γ point, dipole correction) then relaxed it for up to 12 steps, towards 0.12 eV/Å. Atoms tagged 0 stayed where the potentials put them, and those tagged 2 moved as one body. The undoped stacks' and crystalline oxides' values were calculated beforehand in the DFT code, with the same PAW files. A threshold shift is the vacuum step of a blank, which is the same stack with a layer of HfO₂, less this stack's.", "check_against_measurements": "This method missed its check: for six elements, differences between mean shifts were 0.32 V off, where 0.25 was allowed and predicting no change gives 0.44. That supports a large change's direction, and not its size. The other quantities are unchecked. No measured shift was compared for Ge. No measured shift was compared for Rb.", "limits": "There is no silicon channel, gate metal or fixed charge, and the layer was put at the interface by hand. The potentials have no explicit long-range electrostatics. PET-MAD's energies favour large dipoles more than r²SCAN's do, so it probably exaggerates differences between layers. The slab's free faces can set its gap. The melt's height is fixed by an assumed volume for each oxide, which the added thickness mostly repeats.", "note": "This is one small glass. Its step scatters from glass to glass by 0.6 to 1.2 V, depending on the layer, so only the mean of many is a prediction. A state's shares are as the DFT code divides it among the atoms, and another division would give other shares.", "zero_of_the_shifts": "The blank only adds HfO₂ to HfO₂, which should shift nothing, yet its vacuum step lies 0.26 ± 0.05 V from that of the stack with no layer, for an unknown cause. So the zero of these shifts is unsure by about that much, and those from the blank were mostly more negative than the measured ones.", "threshold_shift_of_all_cells_V": {"mean": -1.638, "standard_error": 0.102, "cells": 123, "mean_from_the_stack_with_no_layer": -1.373}, "r2SCAN": {"vacuum_step_hafnia_less_silica_eV": 0.446, "slab_gap_eV": 3.457, "highest_filled_state_shares": {"O": 0.94, "Si": 0.04, "Hf": 0.0, "Ge": 0.0, "Rb": 0.02}, "lowest_empty_state_shares": {"O": 0.68, "Si": 0.19, "Hf": 0.01, "Ge": 0.03, "Rb": 0.08}, "threshold_shift_V": -2.223, "largest_force_left_eV_per_angstrom": 0.064, "dopants": {"Ge": {"effective_coordination_number": 3.87, "oxygen_bond_angstrom": 1.748, "share_of_its_oxygens_on_Si": 0.5, "share_of_its_oxygens_on_Hf": 0.38}, "Rb": {"effective_coordination_number": 5.67, "oxygen_bond_angstrom": 2.911, "share_of_its_oxygens_on_Si": 0.68, "share_of_its_oxygens_on_Hf": 0.39}}, "Si_O_Si_bridges": 43, "oxygens_on_one_Si": 10, "O_O_bonds": 0}, "structure_from_the_learned_potentials": {"cell_angstrom": [10.5, 10.5, 30.0], "elements": "O O Si O Si Si Si O O O O Si O O O O O O O Si O Si O Si O Si Si O O Si O Si O O O O O Si O O Si O Si Si O O Si O O O O Si Si O O O Si O Si O O O O O O O O Si O Si Si O O O O O Hf O O Hf Hf Hf O O Hf O O O O O Hf O O Hf Hf Hf Hf O O O O O Hf O Hf O O O Hf O O O O O O O Hf Hf Hf Hf Hf O Hf Hf O O O O O O Hf O O Hf O O O Hf O O Hf O O O O O O Ge O Rb O Rb O O Rb Ge Rb Rb Rb", "tags": "101011100100100101101010100100100100001110111010000001001110011101100010112121111111211222211212121111211221211222221111112121111111211112211111111111111111111", "positions_angstrom": [[3.528, 1.445, 10.214], [4.858, 1.587, 7.786], [5.005, 6.859, 9.704], [4.294, 5.002, 6.864], [10.238, 1.555, 10.965], [2.91, 2.074, 11.607], [0.685, 7.967, 15.511], [9.667, 4.363, 6.268], [8.791, 8.791, 8.412], [1.306, 1.522, 11.512], [9.619, 6.216, 7.932], [8.195, 3.984, 6.889], [4.326, 5.934, 10.862], [8.882, 0.385, 5.317], [7.023, 5.058, 6.533], [10.01, 3.063, 10.4], [2.601, 3.229, 6.052], [3.688, 1.375, 12.863], [7.469, 2.544, 10.646], [2.325, 1.642, 6.153], [3.114, 3.684, 11.776], [7.65, 1.052, 6.163], [2.087, 6.117, 12.129], [9.894, 7.629, 8.668], [6.071, 8.814, 12.969], [5.708, 5.776, 7.121], [1.197, 8.036, 6.392], [9.896, 6.238, 12.549], [0.794, 8.129, 7.99], [0.125, 5.529, 6.838], [5.698, 8.165, 10.346], [8.999, 10.402, 8.417], [2.305, 1.253, 7.756], [1.07, 7.646, 13.924], [0.942, 1.291, 5.41], [7.701, 0.554, 7.715], [5.988, 5.991, 8.708], [3.509, 1.893, 8.663], [7.182, 10.297, 11.027], [7.945, 7.687, 11.506], [3.481, 5.272, 12.13], [0.524, 9.231, 5.54], [6.683, 8.769, 11.542], [0.874, 6.132, 13.295], [3.463, 4.73, 16.061], [8.339, 3.732, 8.486], [4.728, 4.775, 15.053], [3.242, 3.494, 8.673], [4.696, 9.592, 7.229], [5.389, 7.23, 6.459], [7.774, 2.646, 6.11], [4.857, 0.524, 6.528], [4.173, 8.086, 7.137], [8.408, 5.173, 10.678], [3.883, 7.493, 8.63], [3.593, 0.827, 5.544], [8.521, 3.666, 10.074], [2.136, 7.857, 16.275], [9.059, 6.564, 11.243], [1.544, 5.079, 7.498], [6.196, 0.616, 5.629], [9.154, 1.266, 12.173], [4.273, 5.48, 13.557], [10.122, 7.292, 10.216], [0.556, 6.672, 5.771], [9.68, 0.46, 9.844], [0.894, 4.881, 14.207], [10.387, 0.167, 5.897], [2.803, 8.039, 6.276], [2.924, 4.26, 7.268], [7.547, 1.255, 11.679], [10.269, 0.291, 7.507], [4.883, 2.698, 21.43], [8.363, 0.863, 21.798], [5.938, 4.435, 22.859], [4.585, 6.592, 17.986], [1.664, 6.181, 23.836], [4.872, 6.208, 21.437], [0.379, 0.998, 20.574], [1.295, 6.161, 20.203], [6.48, 5.969, 17.997], [3.575, 1.08, 18.143], [4.422, 9.506, 17.88], [8.329, 7.866, 21.852], [9.349, 0.932, 23.614], [2.844, 0.933, 20.036], [9.616, 9.613, 19.418], [5.937, 0.934, 22.866], [8.135, 2.682, 23.961], [2.993, 7.933, 23.797], [6.826, 6.187, 22.241], [0.358, 9.615, 15.546], [2.033, 6.034, 18.336], [1.664, 9.678, 23.84], [3.906, 7.932, 21.956], [6.827, 2.684, 22.241], [1.383, 2.763, 20.127], [8.133, 6.177, 23.956], [7.473, 2.681, 20.201], [5.114, 3.294, 14.489], [10.154, 0.98, 17.569], [0.272, 7.858, 20.717], [9.35, 4.433, 23.601], [9.776, 6.169, 19.185], [6.366, 2.68, 18.463], [2.989, 0.93, 23.787], [10.412, 2.675, 22.898], [1.599, 9.487, 18.343], [6.827, 9.684, 22.244], [8.314, 4.466, 21.863], [2.404, 6.222, 21.992], [8.132, 9.678, 23.967], [10.411, 6.18, 22.9], [10.411, 9.678, 22.909], [5.936, 7.934, 22.868], [0.624, 4.428, 24.674], [3.935, 4.449, 21.955], [3.914, 0.947, 21.918], [6.339, 9.817, 18.493], [8.876, 4.479, 19.883], [3.535, 4.507, 18.103], [7.761, 4.287, 18.031], [9.349, 7.933, 23.61], [8.754, 7.838, 19.837], [2.991, 4.434, 23.786], [2.813, 7.983, 20.077], [5.352, 0.55, 15.232], [2.368, 9.695, 21.988], [7.547, 0.889, 17.982], [5.385, 1.002, 19.227], [3.07, 7.886, 18.018], [4.828, 9.679, 21.464], [0.623, 0.933, 24.683], [9.093, 1.074, 19.516], [7.329, 6.143, 20.098], [5.4, 4.446, 18.953], [0.369, 4.468, 20.751], [1.662, 2.68, 23.834], [0.622, 7.927, 24.681], [7.135, 9.411, 20.228], [1.14, 9.625, 20.317], [2.901, 4.456, 20.161], [9.924, 2.888, 19.196], [2.405, 2.663, 21.976], [6.637, 1.607, 12.942], [9.943, 7.18, 16.038], [2.426, 0.654, 16.53], [0.893, 10.462, 16.994], [7.268, 7.919, 18.064], [7.729, 7.07, 14.472], [4.623, 2.639, 17.42], [1.944, 2.648, 14.853], [5.968, 5.46, 15.898], [2.234, 2.852, 18.289], [10.442, 4.674, 16.726], [5.183, 1.632, 13.963], [3.825, 8.945, 14.382], [8.307, 0.434, 15.212], [2.152, 8.77, 10.698]]}, "structure_after_r2SCAN": {"cell_angstrom": [10.5, 10.5, 30.0], "elements": "O O Si O Si Si Si O O O O Si O O O O O O O Si O Si O Si O Si Si O O Si O Si O O O O O Si O O Si O Si Si O O Si O O O O Si Si O O O Si O Si O O O O O O O O Si O Si Si O O O O O Hf O O Hf Hf Hf O O Hf O O O O O Hf O O Hf Hf Hf Hf O O O O O Hf O Hf O O O Hf O O O O O O O Hf Hf Hf Hf Hf O Hf Hf O O O O O O Hf O O Hf O O O Hf O O Hf O O O O O O Ge O Rb O Rb O O Rb Ge Rb Rb Rb", "tags": "101011100100100101101010100100100100001110111010000001001110011101100010112121111111211222211212121111211221211222221111112121111111211112211111111111111111111", "positions_angstrom": [[3.45, 1.354, 10.171], [4.858, 1.587, 7.786], [4.952, 6.808, 9.706], [4.294, 5.002, 6.864], [10.078, 1.555, 10.99], [2.765, 1.955, 11.541], [0.246, 7.668, 15.122], [9.667, 4.363, 6.268], [8.791, 8.791, 8.412], [1.158, 1.464, 11.451], [9.619, 6.216, 7.932], [8.195, 3.984, 6.889], [4.22, 5.824, 10.777], [8.882, 0.385, 5.317], [7.023, 5.058, 6.533], [9.843, 3.081, 10.486], [2.601, 3.229, 6.052], [3.466, 1.186, 12.78], [7.311, 2.524, 10.638], [2.325, 1.642, 6.153], [3.014, 3.544, 11.64], [7.65, 1.052, 6.163], [1.854, 5.917, 11.815], [9.894, 7.629, 8.668], [6.023, 8.759, 13.028], [5.708, 5.776, 7.121], [1.197, 8.036, 6.392], [9.68, 5.939, 12.4], [0.794, 8.129, 7.99], [0.125, 5.529, 6.838], [5.584, 8.094, 10.432], [8.999, 10.402, 8.417], [2.305, 1.253, 7.756], [0.873, 7.449, 13.582], [0.942, 1.291, 5.41], [7.701, 0.554, 7.715], [5.988, 5.991, 8.708], [3.509, 1.893, 8.663], [7.041, 10.264, 11.031], [7.87, 7.691, 11.482], [3.267, 5.137, 11.957], [0.524, 9.231, 5.54], [6.591, 8.742, 11.579], [0.695, 5.892, 13.045], [2.925, 4.459, 15.846], [8.339, 3.732, 8.486], [4.216, 4.597, 14.909], [3.242, 3.494, 8.673], [4.696, 9.592, 7.229], [5.389, 7.23, 6.459], [7.774, 2.646, 6.11], [4.857, 0.524, 6.528], [4.173, 8.086, 7.137], [8.139, 5.192, 10.563], [3.883, 7.493, 8.63], [3.593, 0.827, 5.544], [8.365, 3.656, 10.083], [1.605, 7.55, 16.008], [8.902, 6.514, 11.157], [1.544, 5.079, 7.498], [6.196, 0.616, 5.629], [8.979, 1.238, 12.17], [3.934, 5.388, 13.425], [10.036, 7.261, 10.215], [0.556, 6.672, 5.771], [9.589, 0.472, 9.842], [0.828, 4.627, 13.925], [10.387, 0.167, 5.897], [2.803, 8.039, 6.276], [2.924, 4.26, 7.268], [7.373, 1.231, 11.687], [10.269, 0.291, 7.507], [4.034, 2.317, 21.181], [7.516, 0.487, 21.534], [5.075, 4.058, 22.615], [3.85, 6.229, 17.859], [0.8, 5.804, 23.592], [4.025, 5.83, 21.186], [-0.416, 0.631, 20.35], [0.485, 5.794, 19.935], [5.752, 5.649, 17.847], [2.838, 0.739, 17.934], [3.689, 9.132, 17.654], [7.471, 7.503, 21.619], [8.485, 0.556, 23.37], [2.035, 0.556, 19.782], [8.814, 9.262, 19.2], [5.073, 0.558, 22.622], [7.271, 2.306, 23.716], [2.13, 7.556, 23.553], [5.963, 5.81, 21.997], [-0.215, 9.26, 15.232], [1.265, 5.681, 18.066], [0.8, 9.302, 23.595], [3.056, 7.554, 21.732], [5.963, 2.307, 21.997], [0.583, 2.388, 19.854], [7.269, 5.8, 23.712], [6.674, 2.321, 19.955], [4.746, 3.17, 14.318], [9.456, 0.589, 17.287], [-0.553, 7.481, 20.49], [8.487, 4.056, 23.357], [8.976, 5.803, 18.923], [5.631, 2.324, 18.176], [2.126, 0.554, 23.543], [9.548, 2.298, 22.654], [0.8, 9.054, 18.083], [5.963, 9.308, 22.0], [7.46, 4.092, 21.616], [1.555, 5.838, 21.75], [7.268, 9.302, 23.723], [9.548, 5.804, 22.656], [9.547, 9.302, 22.665], [5.072, 7.558, 22.624], [-0.24, 4.051, 24.43], [3.081, 4.071, 21.725], [3.06, 0.568, 21.694], [5.6, 9.465, 18.249], [8.094, 4.099, 19.652], [2.812, 4.157, 17.897], [7.005, 3.937, 17.789], [8.485, 7.556, 23.366], [7.969, 7.483, 19.627], [2.128, 4.058, 23.542], [1.976, 7.606, 19.858], [4.989, 0.41, 15.167], [1.522, 9.325, 21.749], [6.832, 0.525, 17.787], [4.636, 0.651, 18.959], [2.339, 7.519, 17.832], [3.98, 9.304, 21.209], [-0.24, 0.556, 24.439], [8.282, 0.718, 19.359], [6.539, 5.796, 19.873], [4.657, 4.059, 18.737], [-0.442, 4.096, 20.499], [0.799, 2.303, 23.59], [-0.241, 7.55, 24.437], [6.315, 9.032, 19.994], [0.323, 9.247, 20.059], [2.089, 4.094, 19.903], [9.132, 2.502, 18.941], [1.556, 2.294, 21.729], [6.409, 1.539, 12.922], [9.513, 6.748, 15.408], [1.777, 0.242, 16.296], [0.211, 10.094, 16.733], [6.565, 7.589, 17.822], [7.261, 6.381, 14.117], [3.861, 2.303, 17.176], [1.498, 2.288, 14.689], [5.393, 5.328, 15.762], [1.474, 2.494, 18.022], [9.782, 4.325, 16.407], [4.904, 1.495, 13.898], [3.724, 8.575, 14.56], [7.687, -0.289, 15.088], [2.052, 8.675, 11.024]]}, "run_times": ["melt and quench of 2 cells with the learned potential PET-MAD, 64 runs (159 atoms): 2,054 to 6,371 s each on 4 vCPUs (AMD EPYC, Intel Xeon).", "r²SCAN relaxation, 125 runs (159 atoms): 105 to 773 s each on 16 vCPUs (AMD EPYC, Intel Xeon).", "HSE06 single point, 4 runs (159 atoms): 440 to 1,208 s each on 16 vCPUs (AMD EPYC, Intel Xeon)."]}